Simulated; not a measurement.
{"formula": "TlInP2Se6", "space_group": "P-1", "property": "relaxed structure and ground state", "method": {"name": "rVV10", "program": "VASP 6.6.1", "in_general": "The crystal is relaxed with density functional theory in VASP, a plane-wave PAW code, using rVV10, a nonlocal van der Waals functional, with spin. DFT starts from a learned potential's guess (PET-MAD or PET-OMat) where that lies near the starting structure, and from the starting structure too where the guess goes far. A few collinear magnetic orders are tried wherever a moment survives, and the relaxation keeps the starting symmetry unless such an order lowers it. All this is at 0 K, for perfectly ordered crystals, without zero-point energy, spin–orbit coupling or a Hubbard U. VASP gives the energies, forces and stresses, and our own optimiser moves the atoms and the cell, with the stress corrected for the finite cutoff.", "caveats": ["Spin–orbit coupling, which is left out, may narrow this gap. In our tests on 202 insulators with thallium, pooled over methods from PBE and r²SCAN to hybrids and G₀W₀, it took 0.15 eV off the gap in the median, and up to 1.0."]}, "values": {"volume_Å3_per_atom": 27.42, "density_g_per_cm3": 5.18, "formation_energy_eV_per_atom": -0.24, "band_gap_eV": 1.05, "least_direct_gap_eV": 1.26, "magnetic_order": "none"}, "structure": {"cell": {"a": 6.587, "b": 7.621, "c": 12.345, "alpha": 99.61, "beta": 94.26, "gamma": 114.6}, "sites": [["Tl", "2i", 0.1947, 0.3373, 0.043], ["In", "2i", 0.2914, 0.0595, 0.5944], ["P", "2i", 0.058, 0.6503, 0.2959], ["P", "2i", 0.1966, 0.9497, 0.2438], ["Se", "2i", 0.0691, 0.2943, 0.539], ["Se", "2i", 0.1009, 0.9822, 0.7842], ["Se", "2i", 0.2182, 0.5694, 0.8317], ["Se", "2i", 0.3279, 0.9142, 0.0877], ["Se", "2i", 0.3486, 0.5724, 0.3191], ["Se", "2i", 0.4664, 0.1676, 0.39]], "relaxed_in": "rVV10", "starting_structure": "a measured one from the Crystallography Open Database", "before_relaxation": {"space_group": "P-1", "cell": {"a": 6.431, "b": 7.5, "c": 12.124, "alpha": 100.55, "beta": 93.74, "gamma": 113.45}, "sites": [["Tl", "2i", 0.1888, 0.3281, 0.0387], ["In", "2i", 0.2938, 0.0696, 0.5937], ["P", "2i", 0.066, 0.6531, 0.2967], ["P", "2i", 0.1999, 0.946, 0.2467], ["Se", "2i", 0.0563, 0.285, 0.5373], ["Se", "2i", 0.0946, 0.9807, 0.7765], ["Se", "2i", 0.2043, 0.5604, 0.8306], ["Se", "2i", 0.329, 0.9095, 0.0897], ["Se", "2i", 0.3573, 0.5744, 0.3171], ["Se", "2i", 0.4689, 0.1586, 0.39]]}}, "measured": ["Measured at 175 K: a = 6.431 Å, b = 7.500 Å, c = 12.124 Å, α = 100.55°, β = 93.74° and γ = 113.45° (McGuire et al., Chemistry of Materials, 2005; COD 4000513). The relaxed volume is 5.2% larger. In the measured cell, the relaxed fractional coordinates put every atom within 0.10 Å of its measured place."], "notes_on_the_results": {"notes": ["Relaxed TlInP₂Se₆: space group P-1, 20 atoms in the primitive cell, 27.42 Å³ per atom, 5.18 g/cm³", "Neighbours: Tl has 8 Se at 3.28 to 3.79 Å [1 more Se at 4.04 Å]. In has 6 Se at 2.77 to 2.95 Å [InSe₆ octahedron, angles 78 to 100°]. P1 and P2 have 3 Se at 2.18 to 2.30 Å and 1 P at 2.30 Å. Se1 and Se6 have 1 P at 2.29 to 2.30 Å and 2 In at 2.82 to 2.95 Å. Se2 has 1 P at 2.24 Å, 1 In at 2.77 Å (P–Se–In 101°) and 2 Tl at 3.56 and 3.65 Å. Se3 has 1 P at 2.18 Å and 3 Tl (1 at 3.37, 1 at 3.49 and 1 at 3.78 Å). Se4 has 1 P at 2.19 Å and 2 Tl at 3.28 and 3.79 Å. Se5 has 1 P at 2.24 Å, 1 In at 2.78 Å (P–Se–In 102°) and 1 Tl at 3.43 Å. The shortest Tl–P distance is 3.91 Å.", "DFT ends in this structure both from the starting structure and from a learned potential's guess.", "Formation energy: −0.240 eV per atom, from hcp Tl (space group P6_3/mmc), fcc In (space group Fm-3m, not its usual form), black P (space group Cmce; measured enthalpies usually start from red P or else from white P, which lies higher) and trigonal Se (space group P3_121).", "Magnetism: no moments survive from a start with parallel spins.", "Band gap (rVV10): 1.05 eV, indirect, from the zone-boundary point k = (0, 0.5, 0) to a point near k = (0.02, −0.06, 0.41). The least direct gap is 1.26 eV, at a point near k = (0.04, 0.49, −0.13). Spin–orbit coupling, which is left out, may narrow this gap. In our tests on 202 insulators with thallium, pooled over methods from PBE and r²SCAN to hybrids and G₀W₀, it took 0.15 eV off the gap in the median, and up to 1.0. Here k is in the reciprocal axes of the conventional cell."]}, "run_times": {"this_calculation": ["VASP, rVV10 single point, 2 runs (20 atoms, 12 k-points, spin-polarised, light settings): 85 s to 1.9 min each on 32 vCPUs (AMD EPYC).", "The learned potential PET-OMat, finite-difference Hessian to precondition DFT's relaxation, 3 runs (20 atoms): 13 to 16 s each on 4 vCPUs (AMD EPYC), summing to 45 s.", "VASP, rVV10 relaxation, 3 runs (20 atoms): from 4.8 min (6 k-points, 6 steps) to 9.9 min (12 k-points, 8 steps) on 32 vCPUs (AMD EPYC), summing to 22 min.", "VASP, rVV10 single point with band energies (20 atoms, 18 k-points, bands at 199 k-points): 14 min on 32 vCPUs (AMD EPYC).", "Together these used 21 vCPU-hours."]}}